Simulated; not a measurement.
{"formula": "CaAlSi", "space_group": "P-6m2", "property": "orbital make-up of the electronic states", "method": {"name": "r²SCAN, with Löwdin's projections of the states", "program": "our DFT code", "known_error": "In our tests on 61 crystals, our DFT code and VASP agreed within 0.05 eV on a centre and 1 point on a share nine times in ten, but another choice of orbitals often changes a share by 10 to 60% of itself, and typically moves a centre by 0.1 eV, or by 0.3 for an early metal's d and 0.7 for a metal's p."}, "notes": ["Our DFT code projects the states on free atoms' orbitals, made orthogonal by Löwdin's method, and our own script averages over energy, so counts and shares are approximate.", "A shell's centre is the mean energy of the middle 80% of its filled states, over all its element's atoms, and its marks are the means around their 10% and 90% points. Its count includes its share of the bonds, so a formally empty shell has one too.", "Energies are from the Fermi level, and states are counted down to −17 eV. A shell may have gaps between its marks, so its centre is a mean and needn't be a level. Weight in a distant band can pull a mark far out, and the centre too.", "Densities of states are of both spins, and are converged to about 5%, except beside narrow peaks and in dips. Those at the Fermi level are averaged over about 0.1 eV, so beside a steep edge they take in its tail.", "The rest of the states lies in shells that aren't named, such as most elements' outer s, or in no orbital, as between the atoms. Most metals' empty p shells aren't projected on, so their neighbours' counts and shares take in part of that weight.", "The empty d shell of Ca is projected on for the shares, and not for the counts.", "The d shell of Ca is wide enough to take in part of the neighbours' states, so its weight at the Fermi level can be too high."], "values": {"filled_shells": {"Al 3p": {"electrons_per_atom": 2.6, "centre_eV": -3.49, "lower_mark_eV": -8.8, "upper_mark_eV": -0.8}, "Si 3p": {"electrons_per_atom": 3.5, "centre_eV": -3.16, "lower_mark_eV": -6.0, "upper_mark_eV": -1.3}}, "states_at_the_fermi_level_per_eV_per_atom": 0.32, "mean_states_per_eV_per_atom_in_ranges_from_the_fermi_level": {"−1.5 to 0 eV": 0.28, "−0.3 to 0 eV": 0.31, "0 to 0.3 eV": 0.36, "0 to 1.5 eV": 0.39}, "shares_at_the_fermi_level_percent": {"Ca 3d": 46, "Al 3p": 24, "Si 3p": 16, "the rest": 14}, "states_at_the_fermi_level_per_eV_per_atom_of_its_element": {"Ca 3d": 0.44, "Al 3p": 0.23, "Si 3p": 0.16}}, "structure": {"cell": {"a": 4.193, "c": 4.396}, "sites": [["Ca", "1a", 0, 0, 0], ["Al", "1d", "1/3", "2/3", 0.5], ["Si", "1f", "2/3", "1/3", 0.5]], "relaxed_in": "r²SCAN", "starting_structure": "a calculated one from the Materials Project"}, "ground_state": {"method": "r²SCAN", "program": "our DFT code", "energy_above_hull_meV_per_atom": 0, "magnetic_order": "none"}, "notes_on_the_results": {"notes": ["Within 1.5 eV of the Fermi level the density of states, per eV and atom and averaged over about 0.1 eV, is highest (0.60) at the upper end of that range. Within 1.5 eV of the Fermi level it is lowest (0.19) at −0.80 eV."]}, "run_times": {"this_property": ["Our DFT code, r²SCAN single point with density of states, 2 runs (3 atoms, 800 k-points, 4,860-point k-mesh for the density of states): 23 to 24 s each on 4 vCPUs (AMD EPYC).", "Of these, the runs added for the analysis of the shells used 92 vCPU-seconds.", "Of these, the runs added for the analysis of the Fermi level used 96 vCPU-seconds."]}}